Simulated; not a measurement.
{"material": "amorphous Ge₂₃Sn₁₄Te₃₂Se₃₁", "family": "infrared chalcogenide glasses", "design": {"base": "Te", "second": "Se", "second_percent": 31, "third": "Sn", "third_percent": 14, "fourth": "Ge", "fourth_percent": 23}, "nominal_atomic_percent": {"Ge": 23.0, "Se": 31.0, "Sn": 14.0, "Te": 32.0}, "method": "One cell of this glass, which learned potentials quenched from the melt and DFT then relaxed. One cell's values scatter about the glass's. The melts were cooled under a load, which was chosen to bring six trial glasses near their measured densities. So fast a quench leaves more disorder than a real glass has, and the composition may really crystallise or unmix. VASP then calculated the cells in r²SCAN+rVV10 at one k-point, without spin. A cell counts as relaxed if no force is over 0.15 eV/Å. A learned potential proposes how the ions follow a strain or a field, and directions in which it slides are pinned. That can leave one cell's modulus a fifth too high. The moduli are Voigt's averages, an upper bound. Neighbours are counted within 0.4 Å of the sum of their covalent radii but not across four-membered rings, and their means are over the atoms. The mean bond length averages each kind of bond's median. The formation energy is from the elements' crystals and molecules, whose runs had their own cutoff and k-meshes, with no correction. The electrons' responses are plain r²SCAN's. The spectrum is of independent electrons on a finer mesh, with the empty bands raised by HSE06's shift. Tauc's line is fitted where α is 100,000 to 400,000 per cm. The index is at 1550 nm, from that spectrum alone. The index leaves out the defects' absorption, below the Tauc gap or under 0.25 eV in r²SCAN. A nearly gapless cell's index can be a fifth from the others'.", "check_against_measurements": {"summary": "Against measurements on chalcogenide films and glasses, this method's mean error, and its root-mean-square error in a change, were: density 3% low and 4% (32 cases, and 1 with no value); Young's modulus 14% low and 20% (32 cases); index 7% high and 11% (18 cases); dielectric constant κ 4% high and 24% (8 cases, and 2 with no value); Tauc gap 22% low and 29% (27 cases). Over amorphous materials of all sorts, they were 1% high and 2% for 50 bond lengths, and 1% high and 13% for 53 coordination numbers. Between like materials the Tauc gap did no better than predicting no change. There were too few cases to judge dielectric constant κ. No formation energy or thermal conductivity was compared.", "properties": {"density": {"bar": "met", "least_change_taken_as_resolved": "10%"}, "Young's modulus": {"bar": "missed, with an error in a change of 20%, against a bar of 13% and 44% for predicting no change", "least_change_taken_as_resolved": "22%"}, "refractive index": {"bar": "missed, with an error in a change of 11%, against a bar of 3.5% and 22% for predicting no change", "least_change_taken_as_resolved": "13%"}, "mean bond length": {"bar": "missed, with an error in a change of 2.7% among films, against a bar of 2% and 22% for predicting no change", "least_change_taken_as_resolved": "4%"}, "mean coordination number": {"bar": "missed, with an error in a change of 13% (15% among films), against a bar of 10% and 69% for predicting no change", "least_change_taken_as_resolved": "17%"}}, "failed": {"Tauc gap, between like materials": "an error in a change of 29%, against a bar of 9% and 24% for predicting no change"}}, "atoms_in_the_cell": {"Ge": 23, "Se": 31, "Sn": 14, "Te": 32}, "density_g_per_cm3": 5.17, "youngs_modulus_gpa": 19.712, "mean_coordination": 2.72, "mean_bond_length_angstrom": 2.657, "formation_energy_ev_per_atom": -0.118, "bulk_modulus_gpa": 19.489, "shear_modulus_gpa": 7.403, "failures": [], "structure_from_the_learned_potential": {"cubic_cell_side_angstrom": 14.617, "positions_angstrom": {"Ge": [[6.665, 13.92, 13.809], [8.515, 12.186, 6.926], [2.309, 7.459, 6.912], [6.221, 6.91, 0.777], [1.127, 0.257, 2.08], [13.084, 4.687, 13.306], [1.41, 14.218, 8.061], [8.046, 1.661, 5.487], [7.846, 8.244, 8.135], [1.076, 0.28, 14.173], [14.472, 9.199, 8.9], [10.819, 12.326, 3.836], [11.992, 6.342, 3.301], [9.9, 5.264, 0.659], [12.571, 9.593, 11.298], [6.366, 3.081, 14.024], [5.285, 14.352, 7.804], [9.196, 10.23, 10.139], [5.525, 9.69, 2.724], [11.223, 1.032, 5.61], [3.45, 3.764, 6.002], [8.309, 12.015, 1.609], [6.57, 13.155, 10.33]], "Se": [[6.535, 7.359, 3.073], [1.318, 3.06, 6.738], [3.317, 0.371, 6.678], [10.362, 9.692, 12.127], [14.055, 10.173, 13.015], [6.873, 14.184, 5.98], [8.312, 10.077, 0.322], [6.141, 0.823, 9.746], [5.259, 12.133, 8.646], [7.584, 3.235, 11.915], [7.04, 9.215, 10.226], [8.045, 5.897, 8.402], [13.212, 3.251, 0.505], [12.899, 10.982, 9.359], [9.462, 0.81, 3.826], [10.004, 9.305, 8.096], [14.205, 6.67, 13.874], [13.294, 7.562, 10.254], [5.985, 12.103, 12.334], [4.787, 3.395, 8.017], [5.132, 6.4, 11.174], [1.89, 2.411, 13.511], [8.219, 6.861, 14.159], [6.307, 13.212, 1.436], [13.843, 0.649, 8.045], [11.444, 7.298, 1.197], [8.528, 11.367, 3.916], [2.139, 6.155, 8.88], [6.87, 3.612, 5.008], [10.81, 5.234, 12.826], [9.58, 2.224, 7.186]], "Sn": [[1.559, 7.112, 11.897], [3.433, 11.744, 5.564], [9.798, 4.933, 6.032], [7.89, 5.976, 11.385], [9.926, 2.318, 13.226], [9.38, 8.794, 2.561], [1.859, 11.046, 1.388], [0.477, 12.182, 11.488], [2.368, 3.342, 9.268], [5.027, 6.147, 8.415], [0.963, 4.561, 0.97], [13.547, 3.376, 4.942], [11.289, 4.431, 9.819], [13.724, 1.199, 10.617]], "Te": [[14.088, 4.038, 10.904], [10.868, 1.583, 10.301], [2.137, 0.439, 10.431], [3.005, 9.388, 3.772], [13.337, 14.376, 13.092], [2.998, 13.297, 2.864], [8.122, 2.728, 1.175], [1.64, 2.514, 3.144], [4.595, 2.637, 3.925], [9.12, 12.845, 9.655], [10.893, 3.986, 3.399], [13.6, 11.997, 1.327], [13.444, 14.196, 3.052], [4.622, 4.944, 0.167], [4.023, 9.342, 7.784], [11.031, 7.953, 5.157], [2.516, 7.981, 0.035], [2.068, 9.79, 10.151], [9.23, 13.907, 13.16], [3.495, 6.17, 5.004], [0.852, 11.985, 6.878], [11.101, 12.971, 6.442], [2.549, 12.806, 13.545], [14.518, 6.01, 3.645], [10.376, 13.527, 1.1], [6.406, 9.047, 6.132], [12.485, 4.944, 7.204], [14.596, 8.475, 6.4], [12.273, 10.093, 3.372], [3.542, 4.388, 11.834], [4.748, 1.07, 13.607], [5.035, 9.163, 14.602]]}}, "structure_relaxed_by_dft": {"cubic_cell_side_angstrom": 14.687, "positions_angstrom": {"Ge": [[6.641, 14.005, 13.917], [8.508, 12.191, 6.965], [2.271, 7.462, 6.942], [6.288, 6.879, 0.677], [1.167, 0.246, 2.128], [13.197, 4.895, 13.291], [1.389, 14.284, 8.115], [8.091, 1.637, 5.631], [7.854, 8.347, 8.107], [1.161, 0.305, 14.284], [14.424, 9.239, 8.925], [10.844, 12.378, 3.819], [12.02, 6.334, 3.313], [10.139, 5.339, 0.372], [12.589, 9.729, 11.344], [6.408, 3.043, 14.224], [5.25, 14.395, 7.838], [9.228, 10.304, 10.169], [5.582, 9.563, 2.863], [11.291, 1.021, 5.744], [3.509, 3.765, 5.983], [8.296, 12.056, 1.611], [6.605, 13.243, 10.361]], "Se": [[6.617, 7.192, 2.991], [1.374, 3.086, 6.812], [3.304, 0.355, 6.691], [10.387, 9.901, 12.199], [14.107, 10.315, 13.039], [6.881, 14.234, 6.036], [8.324, 10.15, 0.296], [6.119, 0.836, 9.773], [5.261, 12.185, 8.72], [7.68, 3.23, 12.121], [7.079, 9.293, 10.249], [7.976, 5.998, 8.248], [13.138, 3.479, 0.459], [12.919, 11.106, 9.399], [9.507, 0.77, 3.984], [10.055, 9.344, 8.151], [14.422, 6.813, 13.907], [13.201, 7.663, 10.293], [6.15, 12.173, 12.394], [4.898, 3.418, 7.995], [5.2, 6.314, 11.163], [1.735, 2.517, 13.536], [8.277, 6.883, 14.084], [6.249, 13.214, 1.422], [13.875, 0.605, 8.178], [11.518, 7.297, 1.186], [8.564, 11.4, 3.916], [2.106, 6.157, 8.927], [6.917, 3.571, 5.102], [11.054, 5.713, 12.687], [9.655, 2.245, 7.29]], "Sn": [[1.717, 7.061, 11.977], [3.436, 11.658, 5.674], [10.078, 4.99, 6.139], [7.965, 5.896, 11.397], [9.913, 2.471, 13.622], [9.384, 8.805, 2.556], [1.818, 11.072, 1.363], [0.456, 12.321, 11.538], [2.518, 3.41, 9.245], [5.081, 6.177, 8.364], [0.904, 4.597, 1.004], [13.583, 3.289, 4.847], [11.334, 4.388, 9.834], [13.806, 1.285, 10.722]], "Te": [[14.181, 4.123, 10.907], [10.95, 1.603, 10.567], [2.149, 0.591, 10.441], [3.001, 9.352, 3.815], [13.491, 14.498, 13.178], [2.91, 13.236, 2.964], [7.999, 2.506, 1.388], [1.71, 2.542, 3.102], [4.728, 2.699, 3.891], [9.146, 12.91, 9.641], [10.89, 3.991, 3.417], [13.634, 12.103, 1.33], [13.495, 14.325, 3.028], [4.622, 4.909, 0.152], [3.975, 9.346, 7.875], [11.063, 7.966, 5.166], [2.634, 7.817, 0.021], [1.998, 9.788, 10.144], [9.209, 14.22, 13.295], [3.534, 6.201, 5.035], [0.828, 12.039, 6.953], [11.123, 12.955, 6.451], [2.556, 12.838, 13.612], [14.569, 6.003, 3.676], [10.322, 13.648, 1.148], [6.408, 9.179, 6.12], [12.746, 4.728, 7.284], [14.603, 8.47, 6.421], [12.324, 10.17, 3.316], [3.619, 4.279, 11.896], [4.768, 1.078, 13.603], [5.079, 9.148, 0.019]]}}, "run_times": ["melt and quench on a learned NEP in LAMMPS, and an anneal on PET-MAD-S 1.6, 6 runs (100 atoms): 1,200 to 1,234 s each on 4 vCPUs (AMD EPYC).", "r²SCAN+rVV10 relaxation in VASP, 6 runs (100 atoms): 455 to 1,556 s each on 16 vCPUs (AMD EPYC, Intel Xeon).", "r²SCAN response to a field in VASP, 4 runs (100 atoms): 1,786 to 3,167 s each on 16 vCPUs (AMD EPYC, Intel Xeon).", "r²SCAN+rVV10 force constants in VASP, 4 runs (100 atoms): 485 to 756 s each on 16 vCPUs (AMD EPYC, Intel Xeon).", "r²SCAN+rVV10 elastic constants in VASP, 6 runs (100 atoms): 854 to 1,891 s each on 16 vCPUs (AMD EPYC, Intel Xeon).", "HSE06 levels in VASP, 4 runs (100 atoms): 171 to 296 s each on 16 vCPUs (AMD EPYC, Intel Xeon).", "r²SCAN optical spectrum in VASP, 4 runs (100 atoms): 497 to 714 s each on 16 vCPUs (AMD EPYC, Intel Xeon)."]}